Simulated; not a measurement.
{"formula": "KMgP3O9", "space_group": "P-6c2", "property": "point defect", "of": {"defect": "K vacancy"}, "method": {"name": "HSE06 supercell at one k-point, with the atoms held where r²SCAN left them after a search in PBEsol, and corrected for its size", "program": "VASP 6.6.1, with our DFT code for the band gap and the permittivities, and pydefect 0.10.1 for the correction", "known_error": "This sort of defect wasn't checked systematically, but donors' levels deeper than 0.1 eV were 0.3 eV from measured ones on average, and anion vacancies' 0.5 eV; it binds localised holes less deeply than our study in r²SCAN, by up to 2 eV in the widest gaps."}, "notes": ["Charges from +1 to −1 were calculated, in a supercell of 84 atoms whose images lie 9.8 Å apart. There, at one mean-value k-point, away from Γ, VASP relaxed six defect structures with PBEsol, and then, with r²SCAN, the best at each charge that the defect held. A relaxation stops, often at its first step in the second functional, once it is predicted to gain under 4 meV more in the first or 8 meV in the second, and that gain is counted. One that runs out of steps may have up to 50 meV left. The size correction (after Kumagai and Oba) uses a static permittivity of 4.9 to 5.3 by axis.", "The remaining notes are on the crystal's structure and ground state.", "A real form can lie above another if it is made at high pressure or temperature. DFT can also misrank two forms, as r²SCAN puts rutile above anatase, and hcp Co above bcc.", "The gap in r²SCAN is typically 20 to 30% too narrow, by our tests."], "caution": "Some of these results are doubtful; see the notes after them.", "structure": {"cell": {"a": 6.623, "c": 9.822}, "sites": [["K", "2a", 0, 0, 0], ["Mg", "2c", "1/3", "2/3", 0], ["P", "6k", 0.4416, 0.049, 0.25], ["O", "6k", 0.4275, 0.2839, 0.25], ["O", "12l", 0.0741, 0.4115, 0.12]], "relaxed_in": "r²SCAN", "starting_structure": "a measured one from the Crystallography Open Database"}, "values": {"host_band_gap_eV": 7.01, "stable_charges": [0, -1], "further_charges_may_be_stable": true, "transition_levels": [{"charges": "0/-1", "above_valence_band_eV": null, "below_conduction_band_eV": null}]}, "ground_state": {"method": "r²SCAN", "program": "our DFT code", "energy_above_hull_meV_per_atom": 6, "magnetic_order": "none"}, "notes_on_the_results": {"notes": ["VASP then ran HSE06 on two of the defect's structures and on the perfect cell, with the atoms held. Those are the states that were stable in r²SCAN or might become so, and the hybrid hasn't tested any other charge. The valence-band top is the perfect cell's highest level, moved by r²SCAN's step from its k-point to the true top, and the gap of 7.0 eV is HSE06's by our DFT code.", "As the Fermi level rises through the gap, the defect's charge goes from 0 to −1. (0/−1) isn't settled: at a charge of 0, the study in r²SCAN, with self-interaction taken out, traps its hole, and the hybrid binds it less than that study does, and by under 0.6 eV if at all, on a structure from that study. It isn't known whether the defect can turn positive.", "Counting from the valence-band top, the study from r²SCAN's energies, in the same gap, has (0/−1) at 1.63 eV. That study's energy at a charge of 0 isn't plain r²SCAN's, whose self-interaction tends to spread a carrier. The trapped hole's energy is taken from its orbital, as calculated in the same structure without that carrier.", "At a charge of −1, its 6 nearest O (at first 2.78 Å away) move about 0.1 Å outwards.", "With self-interaction taken out, the study in r²SCAN traps a hole 1.63 eV from the valence-band top, at a charge of 0. Methods can differ by half an eV or more on such a carrier, even on one structure.", "These further numbers aren't settled. A state at a charge of 0 isn't counted, since a carrier is bound less than in r²SCAN with its self-interaction taken out. If it is counted, then by HSE06's own states, at 0 and −1, (0/−1) lies 0.42 eV above the valence-band top. The energy of so spread a hole depends on the cell. At its one k-point, the perfect crystal's highest filled level lies 0.05 eV below the valence-band top, and the hole gains up to 0.12 eV by exchange with itself.", "No starting structure put a second hole into the first one's distortion, so a state with two may lie lower than any here, which would deepen its level or add one.", "HSE06 often makes so wide a gap too narrow, by a few tenths of an eV or, in the widest, by over 2 eV, so levels may lie further from one edge or both than is given, and one just inside the true gap may be missed.", "The remaining notes are on the crystal's structure and ground state.", "The crystal lies 6 meV per atom above another structure of this formula, one from our own calculations in space group R3."]}, "run_times": {"this_property": ["Our DFT code, r²SCAN single point (28 atoms, 48 k-points): 18 s on 4 vCPUs (AMD EPYC).", "Our DFT code, HSE06 single point with band energies (28 atoms, 18 k-points, bands at 1 k-point): 48 s on 16 vCPUs (AMD EPYC).", "Our DFT code, r²SCAN single point with band energies (28 atoms, 75 k-points, bands at 4 k-points): 18 s on 4 vCPUs (AMD EPYC).", "Our DFT code, r²SCAN DFPT Γ-point phonons, permittivity and Born charges with their ground state (28 atoms, 48 k-points, further k-points of its own for the field's response): 70 s on 16 vCPUs (AMD EPYC).", "pydefect, finite-size charge corrections, 10 runs: 2 to 3 s each on 4 vCPUs, summing to 23 s.", "Its runs, timed or not, include those on the perfect crystal, and the semilocal search for the defect's structures."]}}